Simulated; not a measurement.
{"formula": "Pb7Bi4Se13", "space_group": "C2/m", "property": "relaxed structure and ground state", "method": {"name": "PBE", "program": "dft", "in_general": "The crystal is relaxed with density functional theory in a plane-wave PAW code, using PBE, a GGA functional, with spin. DFT starts from a learned potential's guess (PET-MAD or PET-OMat) where that lies near the starting structure, and from the starting structure too where the guess goes far. A few collinear magnetic orders are tried wherever a moment survives, and the relaxation keeps the starting symmetry unless such an order lowers it. All this is at 0 K, for perfectly ordered crystals, without zero-point energy, spin–orbit coupling, a Hubbard U or long-range dispersion forces.", "caveats": ["Spin–orbit coupling, which is left out, may narrow or close this gap. In our tests on 266 insulators with bismuth, pooled over methods from PBE and r²SCAN to hybrids and G₀W₀, it took 0.45 eV off the gap in the median, and up to 1.7.", "The real crystal has Pb and Bi partly mixed. This is an ordered model of it."]}, "structure": {"cell": {"a": 14.297, "b": 4.283, "c": 24.034, "beta": 96.69}, "sites": [["Pb", "2a", 0, 0, 0], ["Pb", "4i", 0.1452, 0, 0.5421], ["Pb", "4i", 0.2591, 0, 0.2873], ["Pb", "4i", 0.478, 0, 0.1622], ["Bi", "4i", 0.2573, 0, 0.914], ["Bi", "4i", 0.4394, 0, 0.623], ["Se", "2d", 0, 0.5, 0.5], ["Se", "4i", 0.0753, 0, 0.6513], ["Se", "4i", 0.1205, 0, 0.116], ["Se", "4i", 0.1518, 0, 0.8082], ["Se", "4i", 0.2088, 0, 0.4092], ["Se", "4i", 0.3675, 0, 0.0409], ["Se", "4i", 0.3823, 0, 0.7306]], "relaxed_in": "PBE", "starting_structure": "a calculated one from the Materials Project", "before_relaxation": {"space_group": "C2/m", "cell": {"a": 14.303, "b": 4.3, "c": 23.938, "beta": 97.31}, "sites": [["Pb", "2a", 0, 0, 0], ["Pb", "4i", 0.1465, 0, 0.542], ["Pb", "4i", 0.2673, 0, 0.2819], ["Pb", "4i", 0.4892, 0, 0.1632], ["Bi", "4i", 0.2515, 0, 0.9133], ["Bi", "4i", 0.4385, 0, 0.6227], ["Se", "2d", 0, 0.5, 0.5], ["Se", "4i", 0.0767, 0, 0.6525], ["Se", "4i", 0.1264, 0, 0.1182], ["Se", "4i", 0.1423, 0, 0.8068], ["Se", "4i", 0.2078, 0, 0.4104], ["Se", "4i", 0.3684, 0, 0.0399], ["Se", "4i", 0.3769, 0, 0.7303]]}}, "values": {"volume_Å3_per_atom": 30.45, "density_g_per_cm3": 7.53, "formation_energy_eV_per_atom": -0.482, "band_gap_eV": 0.62, "least_direct_gap_eV": 0.63, "magnetic_order": "none"}, "notes_on_the_results": {"notes": ["Relaxed Pb₇Bi₄Se₁₃: space group C2/m, 24 atoms in the primitive cell, 30.45 Å³ per atom, 7.53 g/cm³", "Neighbours: Pb1, Pb2 and Pb4 have 6 Se at 2.91 to 3.42 Å [PbSe₆ octahedron, uneven bonds, angles 83 to 99°]. Pb3 has 7 Se at 2.94 to 3.49 Å. Bi1 and Bi2 have 6 Se at 2.80 to 3.26 Å [BiSe₆ octahedron, uneven bonds, angles 85 to 95°]. Se1 has 4 Pb at 3.07 Å and 2 Bi at 3.18 Å. Se2 has 3 Pb (1 at 2.91 and 2 at 3.40 Å) and 2 Bi at 2.92 Å. Se3 has 2 Bi at 2.91 Å and 3 Pb (1 at 3.10 and 2 at 3.24 Å). Se4 has 1 Bi at 2.80 Å and 4 Pb (2 at 2.97 and 2 at 3.49 Å). Se5 has 2 Bi at 3.05 Å and 4 Pb (1 at 3.10, 2 at 3.12 and 1 at 3.42 Å). Se6 has 3 Bi (2 at 3.07 and 1 at 3.26 Å) and 3 Pb (2 at 3.09 and 1 at 3.15 Å). Se7 has 1 Bi at 2.80 Å and 3 Pb (2 at 2.94 and 1 at 3.07 Å).", "DFT ends in this structure both from the starting structure and from a learned potential's guess.", "Formation energy: −0.482 eV per atom, from fcc Pb (space group Fm-3m), rhombohedral Bi (space group R-3m) and trigonal Se (space group P3_121).", "Magnetism: no moments survive from a start with parallel spins.", "Band gap (PBE): 0.62 eV, indirect, from a point near k = (0.8, 0, −0.33) to the zone-boundary point k = (1, 0, −0.5). At their nearest, the two edges' k-points lie 0.09 Å⁻¹ apart. The least direct gap is 0.63 eV, at the zone-boundary point k = (1, 0, −0.5). Spin–orbit coupling, which is left out, may narrow or close this gap. In our tests on 266 insulators with bismuth, pooled over methods from PBE and r²SCAN to hybrids and G₀W₀, it took 0.45 eV off the gap in the median, and up to 1.7. Here k is in the reciprocal axes of the conventional cell."]}, "run_times": {"this_calculation": ["The learned potential PET-MAD, first guess at the structure, which DFT may not use (24 atoms): 15 s on 4 vCPUs (AMD EPYC).", "PBE single point, 2 runs (24 atoms, 20 k-points, spin-polarised): 53 to 55 s each on 4 vCPUs (AMD EPYC).", "PBE single point (24 atoms, 60 k-points): 12 s on 16 vCPUs (AMD EPYC).", "PBE relaxation, 2 runs (24 atoms, 7 steps): 23 s (20 k-points) and 33 s (40 k-points) on 16 vCPUs (AMD EPYC).", "PBE single point with band energies, 3 runs (24 atoms, 40 k-points): from 22 s (bands at 22 k-points) to 37 s (bands at 99 k-points) on 16 vCPUs, summing to 85 s.", "Together these used 49 vCPU-minutes."]}}